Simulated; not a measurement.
{"material": "amorphous Ta₀.₇Zr₀.₃O₂.₃₅ on Si", "family": "amorphous insulators on silicon, germanium and other cubic channels", "design": {"channel": "Si", "host": "Ta", "guest": "Zr", "share": 0.3, "nitrogen": 0}, "what": "one periodic stack of amorphous Ta₀.₇Zr₀.₃O₂.₃₅ and Si(001), with two interfaces", "formula": "Ta24Zr10O96Si88", "method": "A stack is periodic, with two abrupt interfaces on Si(001), and has no native oxide, interlayer, hydrogen or fixed charge. The insulator has just enough extra anions to take the electrons of the faces' cut bonds. The insulator was melted and quenched between the faces by the learned potential PET-MAD, with every mass set to 25 u, under restraints that keep the channel whole, its back bonds free of anions, the anions apart and the film unpolarised. Then r²SCAN relaxed it for up to about eight steps at one k-point, with the channel's inner planes held, and lined up the two sides by the potentials at their atoms. The insulator's edges are medians over 6 cells of the glass alone, which PET-MAD quenched and r²SCAN relaxed. They are from PBE0 with 1/ε∞ of exact exchange, in one snapshot of PET-MAD's zero-point and 300 K vibrations. The channel's edges are HSE06's at r²SCAN's lattice, with the valence edge raised as spin–orbit coupling raises r²SCAN's. The code is our DFT code, but for the channel's lattice and spin–orbit shift and the glass's ε∞, which are VASP's.", "check_against_measurements": {"summary": "This method failed its check, against internal photoemission from one group on 12 channels and photoemission from seven groups on silicon. Between channels, a change in the insulator's conduction edge over the channel's valence edge was 0.68 eV off (root mean square), where 0.5 was allowed and predicting no change gives 0.70. A change of insulator was 0.69 eV off for electrons, against 0.64, and 0.87 for holes, against 0.92. Without silica, both were about twice as far off as predicting no change. Against internal photoemission, the conduction edges of insulators other than silica lay 0.5 eV too low on silicon, on average, and 0.5 eV too high on germanium. Barriers for holes were 0.7 eV too high on average, and Al₂O₃'s and HfO₂'s on silicon 0.9 to 2.3 eV too high. Nine of the alloy channels weren't compared, SiGe among them. The channel's gap, which the barrier for electrons subtracts, is unchecked, as are the density, the permittivity and the bonds.", "properties": {}}, "caveats": ["The potential feels no long-range field, and it sets where the ions near the interface end up, and so the interface's dipole. Melting eight pairs again in r²SCAN moved their mean barriers by up to 0.7 eV, and the standard errors leave that out.", "A stack has a gap if r²SCAN gives it over 0.3 eV at its one k-point. The others are averaged in, and the mean is unsound if they are the majority.", "By our own rule, a cell is partly crystallised if its cations' strongest Bragg peak is over half a perfect crystal's. Glassy ones have 0.15 to 0.4 of it, and some lie between.", "The hybrid's gaps of these glasses can miss those of real films by about 2 eV either way. Silica's is 9.9 eV against a measured 8.9 (Afanas'ev and Stesmans, 2000)."], "against_photoemission": "This very pair wasn't compared. In the check's Ta₂O₅ on Si, the barrier for holes is 0.53 eV above one group's measured value. This design may miss by another amount.", "this_stack": {"electron_barrier_ev": 0.802, "hole_barrier_ev": 3.625, "r2scan_gap_at_one_k_point_ev": 1.002}, "mean_of_all_stacks": {"electron_barrier_ev": 0.615, "hole_barrier_ev": 3.812, "percent_with_a_gap": 100.0}, "partly_crystallised": false, "strongest_bragg_peak_of_the_cations": 0.34, "mean_atom_of_the_channel_faces": {"bonds_to_insulator_anions": 2.0, "bonds_to_insulator_cations": 0.0, "bonds_along_the_face": 0.0, "share_with_under_four_bonds": 0.0}, "largest_force_left_ev_angstrom": 0.095, "quench_ps": 13.8, "structure_from_learned_potential": {"lattice_angstrom": [[10.88, 0.0, 0.0], [0.0, 10.88, 0.0], [0.0, 0.0, 33.267]], "sites_fractional": [["Si", 0.9924, 0.9763, 0.4146], ["Si", 0.2771, 0.2646, 0.4125], ["Si", 0.0277, 0.519, 0.4067], ["Si", 0.231, 0.7223, 0.4061], ["Si", 0.5258, 0.0215, 0.4028], ["Si", 0.7332, 0.2194, 0.4063], ["Si", 0.4776, 0.4792, 0.4132], ["Si", 0.7764, 0.776, 0.4126], ["Si", 0.1328, 0.3696, 0.3694], ["Si", 0.3769, 0.1294, 0.3669], ["Si", 0.1265, 0.8741, 0.3692], ["Si", 0.3782, 0.617, 0.3681], ["Si", 0.6258, 0.3762, 0.3712], ["Si", 0.8851, 0.1171, 0.3696], ["Si", 0.6339, 0.8713, 0.3676], ["Si", 0.8757, 0.6273, 0.3703], ["Si", 0.0019, 0.2494, 0.3285], ["Si", 0.2501, 0.0006, 0.328], ["Si", 0.9998, 0.7505, 0.3276], ["Si", 0.2504, 0.4978, 0.3267], ["Si", 0.5032, 0.2546, 0.3271], ["Si", 0.7546, 0.0004, 0.3269], ["Si", 0.5012, 0.7486, 0.3281], ["Si", 0.75, 0.5011, 0.3292], ["Si", 0.125, 0.125, 0.2862], ["Si", 0.375, 0.375, 0.2862], ["Si", 0.125, 0.625, 0.2862], ["Si", 0.375, 0.875, 0.2862], ["Si", 0.625, 0.125, 0.2862], ["Si", 0.875, 0.375, 0.2862], ["Si", 0.625, 0.625, 0.2862], ["Si", 0.875, 0.875, 0.2862], ["Si", 0.0, 0.0, 0.2453], ["Si", 0.25, 0.25, 0.2453], ["Si", 0.0, 0.5, 0.2453], ["Si", 0.25, 0.75, 0.2453], ["Si", 0.5, 0.0, 0.2453], ["Si", 0.75, 0.25, 0.2453], ["Si", 0.5, 0.5, 0.2453], ["Si", 0.75, 0.75, 0.2453], ["Si", 0.125, 0.375, 0.2044], ["Si", 0.375, 0.125, 0.2044], ["Si", 0.125, 0.875, 0.2044], ["Si", 0.375, 0.625, 0.2044], ["Si", 0.625, 0.375, 0.2044], ["Si", 0.875, 0.125, 0.2044], ["Si", 0.625, 0.875, 0.2044], ["Si", 0.875, 0.625, 0.2044], ["Si", 0.0, 0.25, 0.1635], ["Si", 0.25, 0.0, 0.1635], ["Si", 0.0, 0.75, 0.1635], ["Si", 0.25, 0.5, 0.1635], ["Si", 0.5, 0.25, 0.1635], ["Si", 0.75, 0.0, 0.1635], ["Si", 0.5, 0.75, 0.1635], ["Si", 0.75, 0.5, 0.1635], ["Si", 0.125, 0.125, 0.1226], ["Si", 0.375, 0.375, 0.1226], ["Si", 0.125, 0.625, 0.1226], ["Si", 0.375, 0.875, 0.1226], ["Si", 0.625, 0.125, 0.1226], ["Si", 0.875, 0.375, 0.1226], ["Si", 0.625, 0.625, 0.1226], ["Si", 0.875, 0.875, 0.1226], ["Si", 0.0088, 0.9895, 0.0819], ["Si", 0.2467, 0.2527, 0.0825], ["Si", 0.9991, 0.502, 0.0815], ["Si", 0.2471, 0.7506, 0.0776], ["Si", 0.496, 0.0021, 0.0811], ["Si", 0.7489, 0.251, 0.082], ["Si", 0.4987, 0.5022, 0.0815], ["Si", 0.7426, 0.7569, 0.0829], ["Si", 0.1227, 0.376, 0.0407], ["Si", 0.3694, 0.128, 0.0414], ["Si", 0.1275, 0.8778, 0.0323], ["Si", 0.3683, 0.6153, 0.038], ["Si", 0.6311, 0.3837, 0.0408], ["Si", 0.8733, 0.1122, 0.0468], ["Si", 0.6177, 0.8778, 0.0396], ["Si", 0.8678, 0.6307, 0.0444], ["Si", 0.9993, 0.2314, 0.0077], ["Si", 0.2253, 0.0485, 0.993], ["Si", 0.9659, 0.7614, 0.9997], ["Si", 0.2717, 0.4592, 0.9953], ["Si", 0.4906, 0.2658, 0.0049], ["Si", 0.7696, 0.9821, 0.0014], ["Si", 0.5096, 0.7308, 0.0011], ["Si", 0.7322, 0.537, 0.9984], ["O", 0.1275, 0.6227, 0.4205], ["O", 0.6496, 0.8324, 0.9215], ["O", 0.3769, 0.3717, 0.4251], ["Ta", 0.3437, 0.3805, 0.7124], ["O", 0.987, 0.1325, 0.8344], ["O", 0.7733, 0.6308, 0.5449], ["O", 0.4555, 0.57, 0.9201], ["O", 0.0943, 0.6411, 0.661], ["Zr", 0.2954, 0.1351, 0.894], ["O", 0.708, 0.4441, 0.7869], ["O", 0.3609, 0.3236, 0.898], ["O", 0.4313, 0.0573, 0.8659], ["Ta", 0.4965, 0.4373, 0.886], ["O", 0.8247, 0.7797, 0.7363], ["O", 0.9674, 0.9908, 0.9248], ["O", 0.2761, 0.9815, 0.5071], ["O", 0.6725, 0.2335, 0.7412], ["O", 0.2118, 0.4744, 0.9515], ["O", 0.8938, 0.3882, 0.5403], ["O", 0.4414, 0.7893, 0.9624], ["O", 0.4422, 0.5482, 0.7203], ["O", 0.456, 0.1472, 0.7839], ["O", 0.153, 0.3577, 0.6215], ["O", 0.6243, 0.6631, 0.7593], ["O", 0.3198, 0.7685, 0.8769], ["Zr", 0.6169, 0.3679, 0.6457], ["O", 0.8959, 0.2797, 0.9761], ["Ta", 0.8032, 0.9033, 0.9155], ["O", 0.123, 0.2409, 0.9082], ["O", 0.1197, 0.9712, 0.7037], ["O", 0.3216, 0.645, 0.6166], ["Ta", 0.0915, 0.1375, 0.7017], ["O", 0.4129, 0.69, 0.8007], ["O", 0.846, 0.4881, 0.8688], ["O", 0.4977, 0.782, 0.5069], ["O", 0.6263, 0.3688, 0.9123], ["O", 0.7078, 0.2147, 0.6586], ["Zr", 0.4258, 0.6607, 0.6733], ["Ta", 0.8586, 0.5177, 0.5741], ["O", 0.1189, 0.8708, 0.6301], ["Ta", 0.5988, 0.2564, 0.7956], ["O", 0.6353, 0.091, 0.8198], ["O", 0.4676, 0.9694, 0.4449], ["Ta", 0.3816, 0.8747, 0.4812], ["O", 0.7491, 0.0462, 0.9565], ["O", 0.7985, 0.5031, 0.9547], ["O", 0.5412, 0.8517, 0.8484], ["Zr", 0.1831, 0.423, 0.8941], ["O", 0.7825, 0.2558, 0.816], ["Ta", 0.9446, 0.7486, 0.7815], ["O", 0.9239, 0.1786, 0.7074], ["O", 0.0755, 0.0439, 0.5519], ["Zr", 0.2844, 0.2811, 0.5851], ["O", 0.866, 0.7464, 0.8974], ["Ta", 0.6699, 0.8494, 0.7278], ["O", 0.5696, 0.764, 0.6903], ["O", 0.5684, 0.8876, 0.7737], ["O", 0.974, 0.9184, 0.8011], ["Ta", 0.8769, 0.4208, 0.8149], ["O", 0.1178, 0.7248, 0.8117], ["O", 0.0197, 0.5627, 0.5922], ["Zr", 0.7401, 0.253, 0.9446], ["O", 0.0527, 0.7527, 0.735], ["Ta", 0.1294, 0.0245, 0.6045], ["O", 0.754, 0.4466, 0.6108], ["Ta", 0.6066, 0.4965, 0.7429], ["O", 0.8498, 0.209, 0.8991], ["Ta", 0.1292, 0.7941, 0.6856], ["O", 0.1549, 0.018, 0.8738], ["O", 0.2277, 0.1969, 0.8302], ["Zr", 0.8207, 0.0619, 0.8118], ["Ta", 0.4359, 0.5272, 0.5863], ["O", 0.8825, 0.8772, 0.4235], ["Ta", 0.0002, 0.1253, 0.8925], ["O", 0.798, 0.9774, 0.8666], ["O", 0.3851, 0.3612, 0.9887], ["O", 0.9828, 0.4581, 0.4494], ["O", 0.8566, 0.8632, 0.984], ["O", 0.0617, 0.5599, 0.8971], ["Ta", 0.8801, 0.365, 0.4822], ["O", 0.5302, 0.3543, 0.836], ["O", 0.0557, 0.0155, 0.4568], ["Zr", 0.1403, 0.0126, 0.8128], ["O", 0.2865, 0.7713, 0.4492], ["O", 0.0588, 0.3877, 0.8403], ["Ta", 0.2747, 0.6795, 0.832], ["O", 0.241, 0.39, 0.7637], ["O", 0.5234, 0.5622, 0.5423], ["O", 0.2269, 0.1952, 0.452], ["O", 0.6218, 0.6346, 0.9882], ["O", 0.4654, 0.3165, 0.6794], ["O", 0.1048, 0.1397, 0.989], ["Ta", 0.1691, 0.5299, 0.6223], ["O", 0.226, 0.2482, 0.6985], ["O", 0.291, 0.5179, 0.8536], ["O", 0.6265, 0.121, 0.4185], ["O", 0.5762, 0.2064, 0.9705], ["O", 0.2783, 0.4916, 0.6735], ["Ta", 0.7554, 0.1324, 0.7066], ["O", 0.307, 0.9417, 0.8021], ["Ta", 0.905, 0.5889, 0.9141], ["O", 0.7949, 0.2524, 0.4497], ["O", 0.5226, 0.55, 0.4528], ["O", 0.9847, 0.6705, 0.9622], ["O", 0.0051, 0.2329, 0.4945], ["O", 0.2882, 0.0546, 0.9488], ["Zr", 0.4866, 0.7469, 0.9056], ["O", 0.7737, 0.7616, 0.8133], ["O", 0.4642, 0.3524, 0.5958], ["O", 0.5327, 0.5535, 0.6339], ["O", 0.2934, 0.7779, 0.6933], ["Ta", 0.4701, 0.9982, 0.8135], ["O", 0.7832, 0.0173, 0.7547], ["O", 0.9193, 0.5781, 0.7922], ["Zr", 0.6357, 0.6234, 0.4947], ["O", 0.0541, 0.1213, 0.6432], ["O", 0.271, 0.4768, 0.5709], ["Ta", 0.1329, 0.2989, 0.7947], ["O", 0.2356, 0.2308, 0.5328], ["O", 0.7182, 0.7309, 0.4542], ["Ta", 0.6047, 0.723, 0.8155], ["O", 0.2806, 0.1013, 0.6061], ["O", 0.5783, 0.6068, 0.8574], ["O", 0.1142, 0.14, 0.7633], ["O", 0.4906, 0.3694, 0.7579], ["O", 0.7473, 0.4731, 0.4832], ["O", 0.6812, 0.9799, 0.6895], ["O", 0.9729, 0.3411, 0.7736], ["Ta", 0.1364, 0.1238, 0.4974], ["O", 0.6808, 0.4624, 0.6949]]}, "structure_after_r2scan": {"lattice_angstrom": [[10.88, 0.0, 0.0], [0.0, 10.88, 0.0], [0.0, 0.0, 33.267]], "sites_fractional": [["Si", 0.9912, 0.9782, 0.4132], ["Si", 0.2775, 0.2674, 0.4112], ["Si", 0.0279, 0.5209, 0.4054], ["Si", 0.2305, 0.723, 0.4051], ["Si", 0.5256, 0.024, 0.402], ["Si", 0.7327, 0.2207, 0.4055], ["Si", 0.4776, 0.4798, 0.4116], ["Si", 0.7771, 0.7787, 0.411], ["Si", 0.1319, 0.3706, 0.369], ["Si", 0.3762, 0.1301, 0.3666], ["Si", 0.1269, 0.8755, 0.3689], ["Si", 0.3783, 0.6188, 0.3677], ["Si", 0.6265, 0.3774, 0.3709], ["Si", 0.8845, 0.119, 0.3693], ["Si", 0.6327, 0.8729, 0.3674], ["Si", 0.8755, 0.6285, 0.37], ["Si", 0.0019, 0.2498, 0.3279], ["Si", 0.2504, 0.001, 0.3274], ["Si", 0.0003, 0.7512, 0.3273], ["Si", 0.2507, 0.4982, 0.3264], ["Si", 0.5034, 0.2549, 0.3268], ["Si", 0.7545, 0.0008, 0.3266], ["Si", 0.5015, 0.7494, 0.3277], ["Si", 0.7505, 0.5017, 0.3286], ["Si", 0.125, 0.125, 0.2862], ["Si", 0.375, 0.375, 0.2862], ["Si", 0.125, 0.625, 0.2862], ["Si", 0.375, 0.875, 0.2862], ["Si", 0.625, 0.125, 0.2862], ["Si", 0.875, 0.375, 0.2862], ["Si", 0.625, 0.625, 0.2862], ["Si", 0.875, 0.875, 0.2862], ["Si", 0.0, 0.0, 0.2453], ["Si", 0.25, 0.25, 0.2453], ["Si", 0.0, 0.5, 0.2453], ["Si", 0.25, 0.75, 0.2453], ["Si", 0.5, 0.0, 0.2453], ["Si", 0.75, 0.25, 0.2453], ["Si", 0.5, 0.5, 0.2453], ["Si", 0.75, 0.75, 0.2453], ["Si", 0.125, 0.375, 0.2044], ["Si", 0.375, 0.125, 0.2044], ["Si", 0.125, 0.875, 0.2044], ["Si", 0.375, 0.625, 0.2044], ["Si", 0.625, 0.375, 0.2044], ["Si", 0.875, 0.125, 0.2044], ["Si", 0.625, 0.875, 0.2044], ["Si", 0.875, 0.625, 0.2044], ["Si", 0.0, 0.25, 0.1635], ["Si", 0.25, 0.0, 0.1635], ["Si", 0.0, 0.75, 0.1635], ["Si", 0.25, 0.5, 0.1635], ["Si", 0.5, 0.25, 0.1635], ["Si", 0.75, 0.0, 0.1635], ["Si", 0.5, 0.75, 0.1635], ["Si", 0.75, 0.5, 0.1635], ["Si", 0.125, 0.125, 0.1226], ["Si", 0.375, 0.375, 0.1226], ["Si", 0.125, 0.625, 0.1226], ["Si", 0.375, 0.875, 0.1226], ["Si", 0.625, 0.125, 0.1226], ["Si", 0.875, 0.375, 0.1226], ["Si", 0.625, 0.625, 0.1226], ["Si", 0.875, 0.875, 0.1226], ["Si", 0.0079, 0.99, 0.0818], ["Si", 0.2466, 0.2526, 0.0823], ["Si", 0.9988, 0.5023, 0.0816], ["Si", 0.2465, 0.751, 0.0776], ["Si", 0.495, 0.0029, 0.0812], ["Si", 0.7481, 0.2519, 0.0821], ["Si", 0.4982, 0.5028, 0.0814], ["Si", 0.7426, 0.757, 0.0829], ["Si", 0.1215, 0.3765, 0.0405], ["Si", 0.369, 0.1281, 0.0406], ["Si", 0.1258, 0.8783, 0.0315], ["Si", 0.3675, 0.6157, 0.0378], ["Si", 0.6304, 0.384, 0.0404], ["Si", 0.8728, 0.1137, 0.0469], ["Si", 0.617, 0.8788, 0.0397], ["Si", 0.8669, 0.6302, 0.0441], ["Si", 0.9984, 0.2318, 0.0077], ["Si", 0.2231, 0.0499, 0.9934], ["Si", 0.9629, 0.7626, 0.9998], ["Si", 0.2713, 0.4594, 0.9959], ["Si", 0.489, 0.2672, 0.0045], ["Si", 0.7687, 0.9831, 0.002], ["Si", 0.5097, 0.7313, 0.0016], ["Si", 0.7293, 0.5383, 0.9987], ["O", 0.1274, 0.6239, 0.42], ["O", 0.643, 0.8405, 0.9202], ["O", 0.3772, 0.3732, 0.4244], ["Ta", 0.3409, 0.3861, 0.7114], ["O", 0.9782, 0.1349, 0.834], ["O", 0.7751, 0.6331, 0.544], ["O", 0.4496, 0.5766, 0.9178], ["O", 0.0929, 0.6444, 0.6603], ["Zr", 0.2887, 0.1392, 0.8949], ["O", 0.7046, 0.4428, 0.7854], ["O", 0.3557, 0.3291, 0.8968], ["O", 0.4223, 0.0632, 0.8653], ["Ta", 0.493, 0.4407, 0.8856], ["O", 0.8209, 0.7783, 0.7346], ["O", 0.9649, 0.9953, 0.9243], ["O", 0.272, 0.9858, 0.506], ["O", 0.667, 0.2298, 0.7406], ["O", 0.2092, 0.4788, 0.9519], ["O", 0.8894, 0.3923, 0.5395], ["O", 0.4392, 0.7911, 0.963], ["O", 0.4393, 0.5531, 0.7194], ["O", 0.4518, 0.1521, 0.783], ["O", 0.1524, 0.362, 0.6203], ["O", 0.6201, 0.668, 0.7598], ["O", 0.3102, 0.7727, 0.8768], ["Zr", 0.6168, 0.3732, 0.6453], ["O", 0.897, 0.2828, 0.9755], ["Ta", 0.7985, 0.9073, 0.9166], ["O", 0.1172, 0.2463, 0.9074], ["O", 0.1258, 0.9782, 0.703], ["O", 0.3211, 0.6506, 0.6154], ["Ta", 0.0891, 0.1409, 0.7013], ["O", 0.4057, 0.6938, 0.8014], ["O", 0.8413, 0.4901, 0.8683], ["O", 0.4961, 0.7858, 0.5055], ["O", 0.6201, 0.3741, 0.9129], ["O", 0.7049, 0.2177, 0.6579], ["Zr", 0.424, 0.6682, 0.673], ["Ta", 0.8578, 0.5209, 0.5735], ["O", 0.1119, 0.8771, 0.6301], ["Ta", 0.5961, 0.2601, 0.7949], ["O", 0.629, 0.095, 0.8202], ["O", 0.4644, 0.9728, 0.4438], ["Ta", 0.3794, 0.8781, 0.4803], ["O", 0.7474, 0.0473, 0.957], ["O", 0.7942, 0.502, 0.9545], ["O", 0.5318, 0.8579, 0.8483], ["Zr", 0.1781, 0.4284, 0.8953], ["O", 0.7791, 0.2569, 0.8149], ["Ta", 0.9385, 0.7539, 0.7807], ["O", 0.9177, 0.1655, 0.7089], ["O", 0.0714, 0.0519, 0.552], ["Zr", 0.2861, 0.2839, 0.5845], ["O", 0.8587, 0.7492, 0.898], ["Ta", 0.6678, 0.8545, 0.7294], ["O", 0.5632, 0.7716, 0.6911], ["O", 0.5548, 0.8908, 0.7733], ["O", 0.9675, 0.9252, 0.7987], ["Ta", 0.8735, 0.4239, 0.815], ["O", 0.1083, 0.7299, 0.811], ["O", 0.0205, 0.5666, 0.5909], ["Zr", 0.7376, 0.2597, 0.9459], ["O", 0.0469, 0.7603, 0.7339], ["Ta", 0.123, 0.0315, 0.6043], ["O", 0.751, 0.4494, 0.6101], ["Ta", 0.6031, 0.5018, 0.7425], ["O", 0.8431, 0.2147, 0.8992], ["Ta", 0.125, 0.7976, 0.6845], ["O", 0.1491, 0.0249, 0.873], ["O", 0.2195, 0.2027, 0.8293], ["Zr", 0.8125, 0.0607, 0.812], ["Ta", 0.4374, 0.5323, 0.5857], ["O", 0.8823, 0.8794, 0.4236], ["Ta", 0.9925, 0.13, 0.8921], ["O", 0.7962, 0.9836, 0.8674], ["O", 0.3837, 0.3618, 0.987], ["O", 0.9818, 0.4593, 0.448], ["O", 0.8535, 0.8635, 0.983], ["O", 0.0557, 0.5636, 0.8961], ["Ta", 0.8796, 0.3672, 0.4809], ["O", 0.5281, 0.3578, 0.8355], ["O", 0.0541, 0.0205, 0.4556], ["Zr", 0.1334, 0.0215, 0.8122], ["O", 0.2863, 0.7743, 0.4479], ["O", 0.0511, 0.3915, 0.8394], ["Ta", 0.2658, 0.6847, 0.8319], ["O", 0.2389, 0.3989, 0.7628], ["O", 0.5248, 0.569, 0.5419], ["O", 0.2275, 0.1999, 0.4516], ["O", 0.6214, 0.6372, 0.9865], ["O", 0.4614, 0.3209, 0.6783], ["O", 0.1039, 0.142, 0.9877], ["Ta", 0.1688, 0.5341, 0.6209], ["O", 0.2227, 0.2535, 0.6983], ["O", 0.2803, 0.5232, 0.8527], ["O", 0.6257, 0.1233, 0.4183], ["O", 0.5732, 0.2067, 0.9693], ["O", 0.2756, 0.4961, 0.6723], ["Ta", 0.7482, 0.13, 0.705], ["O", 0.2991, 0.9475, 0.8013], ["Ta", 0.9006, 0.5924, 0.9149], ["O", 0.7953, 0.2544, 0.4488], ["O", 0.5224, 0.5507, 0.4516], ["O", 0.9813, 0.6726, 0.9614], ["O", 0.0073, 0.2378, 0.4941], ["O", 0.2856, 0.0556, 0.9485], ["Zr", 0.4776, 0.7557, 0.9062], ["O", 0.7663, 0.7775, 0.8113], ["O", 0.4674, 0.3579, 0.5951], ["O", 0.5305, 0.559, 0.6341], ["O", 0.2886, 0.7801, 0.693], ["Ta", 0.4617, 0.0043, 0.813], ["O", 0.764, 0.0101, 0.7549], ["O", 0.909, 0.5838, 0.7924], ["Zr", 0.6346, 0.6264, 0.4925], ["O", 0.0474, 0.1299, 0.643], ["O", 0.2728, 0.4799, 0.5708], ["Ta", 0.1294, 0.3077, 0.7936], ["O", 0.2369, 0.2338, 0.5328], ["O", 0.717, 0.7337, 0.4527], ["Ta", 0.5971, 0.7304, 0.8157], ["O", 0.2752, 0.1056, 0.6062], ["O", 0.5769, 0.6099, 0.8556], ["O", 0.1108, 0.1484, 0.7629], ["O", 0.4883, 0.3737, 0.7569], ["O", 0.7478, 0.478, 0.4818], ["O", 0.6819, 0.9769, 0.6873], ["O", 0.97, 0.3488, 0.772], ["Ta", 0.1374, 0.1265, 0.4958], ["O", 0.6785, 0.4669, 0.6948]]}, "definitions": "The barrier for holes is the channel's valence edge less the insulator's, and that for electrons is the insulator's conduction edge less the channel's. By our own rule, the glass's valence edge passes over one filled level for every 20 anions, which in oxides usually puts it 0.2 to 0.7 eV under the highest, and with nitrogen can put it further. Its conduction edge passes over up to as many empty levels that are spread over fewer than ten atoms.", "run_times": ["r²SCAN and HSE06 on the channel's crystal in our DFT code (8 atoms): 26 s on 16 vCPUs (Intel Xeon).", "melt, quench and vibrations of the glass with PET-MAD, 6 runs (97 atoms): 1,960 to 2,048 s each on 4 vCPUs (AMD EPYC).", "r²SCAN relaxation of the glass in our DFT code, 6 runs (97 atoms): 258 to 1,275 s each on 16 vCPUs (AMD EPYC, Intel Xeon).", "levels of the glass in our DFT code, once with HSE06 and twice with dielectric-dependent PBE0, 6 runs (97 atoms): 197 to 772 s each on 16 vCPUs (AMD EPYC, Intel Xeon).", "melt and quench of the insulator on the channel with PET-MAD, 10 runs (218 atoms): 701 to 1,344 s each on 16 vCPUs (AMD EPYC, Intel Xeon).", "r²SCAN relaxation of the stack in our DFT code, 10 runs (218 atoms): 162 to 527 s each on 16 vCPUs (AMD EPYC, Intel Xeon)."]}